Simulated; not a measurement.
{"formula": "LaNiIn4", "space_group": "Cmcm", "property": "surface energy and work function", "of": {"face": "(0 1 0)", "terminations": ["2 In, with In at 1.30 Å beneath it as cut", "In, with La at 0.68 Å beneath it as cut"]}, "method": {"name": "r²SCAN on a slab", "program": "dft", "known_error": "In our r²SCAN tests, work functions were 0.2 eV too low on average and up to 0.7 (37 faces of 16 crystals), and five elements' mean surface energies within 21% of measurement; compounds' are untested."}, "notes": ["The surface stress is rough: in our test on one face of a metal, it went from 0.8 to 1.9 N/m with the mesh and the thickness.", "The cut breaks 18.4 In–In (3.17 to 3.24 Å) and 18.4 La–In (3.28 to 3.50 Å) bonds per nm², for the two new faces together.", "The slab's two sides differ, so its energy and stress are their means, and any pair of numbers is in the order of the terminations.", "The slab is bare and stoichiometric. A learned potential (PET-OMat) chose its cut and starting positions, from which r²SCAN relaxed it, with its middle held. A reconstruction may have been missed, and no other thickness was tried."], "values": {"mean_surface_energy_J_per_m2": 0.92, "work_function_eV": [4.02, 3.86], "mean_tensile_surface_stress_averaged_over_directions_N_per_m": 0.8, "outer_atoms_move_out_from_slab_middle_A": [{"In": -0.18}, {"In": 0.06}]}, "structure": {"cell": {"a": 4.497, "b": 16.949, "c": 7.24}, "sites": [["La", "4c", 0, 0.3831, 0.25], ["Ni", "4c", 0, 0.7263, 0.25], ["In", "4a", 0, 0, 0], ["In", "4c", 0, 0.5768, 0.25], ["In", "8f", 0, 0.1899, 0.0495]], "relaxed_in": "r²SCAN", "starting_structure": "a measured one from the Crystallography Open Database", "slab": {"atoms": 24, "thickness_A": 16.9, "surface_cell": {"a": 4.5, "b": 7.24, "gamma": 90.0}}}, "ground_state": {"method": "r²SCAN", "program": "dft", "energy_above_hull_meV_per_atom": 0, "magnetic_order": "none"}, "notes_on_the_results": {"notes": ["Another cut of this face gives 0.88 J/m²."]}, "run_times": {"this_property": ["The learned potential PET-OMat, first guess at the structure, which DFT may not use (12 atoms): 12 s on 4 vCPUs (AMD EPYC).", "The learned potential PET-OMat, screening and relaxations of candidate slabs, 3 runs (at most 112 atoms): from 25 s (1 face) to 4.2 min (14 faces) on 16 vCPUs, summing to 5.4 min.", "r²SCAN relaxation in a fixed cell, 4 runs (cell with vacuum, 5 steps): from 38 s (24 atoms, 45 k-points) to 1.9 min (48 atoms, 20 k-points) on 16 vCPUs (AMD EPYC), summing to 4.2 min.", "r²SCAN single point, 8 runs: from 32 s (12 atoms, 832 k-points) to 2.1 min (48 atoms, 35 k-points, cell with vacuum) on 16 vCPUs (AMD EPYC), summing to 9.5 min.", "Together these used 5.1 vCPU-hours.", "These runs were for 4 cuts of its faces together."]}}